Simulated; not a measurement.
{"formula": "Sr2Cu3Sn5", "space_group": "Ibam", "property": "plasma frequency and Fermi velocity", "method": {"name": "r²SCAN", "program": "The DFT code and BoltzTraP2 26.3.1", "known_error": "In our tests on 28 metals, its plasma frequencies missed the measured ones by 13% in the median and were mostly too high, most of all in the magnets Fe and FeSn, at 1.7 and 2.6 times the measured."}, "notes": ["BoltzTraP2 interpolated the bands from 10203 irreducible k-points. The sums over the Fermi surface are at 300 K, without spin–orbit coupling. The plasma frequency is Drude's, unscreened. All electrons are taken to have one mean free path λ, which isn't calculated. Correlations that make electrons heavier are left out.", "The remaining notes are on the crystal's structure and ground state.", "r²SCAN puts grey tin, the reference for Sn, about 0.1 eV per atom too far below white tin, the metal (against the real difference in Mehl et al., arXiv:2010.07168). So a metal's formation energy can be about 0.1 eV too high for each Sn atom, as our fit to measured intermetallics also finds, with a wide scatter. That changes its energy above the hull only where elemental Sn is a competing phase."], "values": {"plasma_frequency_eV": 4.14, "rms_fermi_velocity_1e5_m_per_s": 6.77, "resistivity_times_mean_free_path_1e-16_ohm_m2": 21.2, "lowest_plasma_frequency_eV": 3.12, "highest_plasma_frequency_eV": 4.92, "resistivity_times_mean_free_path_along_best_axis_1e-16_ohm_m2": 15.8, "resistivity_times_mean_free_path_along_worst_axis_1e-16_ohm_m2": 35.8}, "structure": {"cell": {"a": 11.2, "b": 12.987, "c": 6.521}, "sites": [["Sr", "8j", 0.2477, 0.3686, 0], ["Cu", "4a", 0, 0, 0.25], ["Cu", "8j", 0.1267, 0.6272, 0], ["Sn", "4b", 0.5, 0, 0.25], ["Sn", "8g", 0, 0.2505, 0.25], ["Sn", "8j", 0.1449, 0.1058, 0]], "relaxed_in": "r²SCAN", "starting_structure": "a calculated one from the Alexandria database"}, "ground_state": {"method": "r²SCAN", "program": "dft", "energy_above_hull_meV_per_atom": 29, "magnetic_order": "none"}, "notes_on_the_results": {"notes": ["The plasma frequency is 4.92 eV along c, 4.18 along b and 3.12 along a, with a root mean square of 4.14. On their own k-mesh, these sums have 0.34 states per eV and atom at the Fermi level.", "The resistivity times λ is 15.8 × 10⁻¹⁶ Ω m² along c, 19.9 along b and 35.8 along a, with a harmonic mean of 21.2."]}, "run_times": {"this_property": ["r²SCAN single point with band energies, 30 runs (20 atoms, 96 k-points): from 34 s (bands at 38 k-points) to 5.7 min (bands at 785 k-points) on 16 vCPUs, summing to 72 min.", "BoltzTraP2, band interpolation and Boltzmann transport, 5 runs (20 atoms): from 3 s (6 bands, 38 irreducible k-points) to 12 s (7 bands, 1,408 irreducible k-points) on 4 vCPUs (AMD EPYC), summing to 31 s.", "BoltzTraP2, band interpolation and Boltzmann transport, 2 runs (20 atoms, 7 bands): 80 s (4,017 irreducible k-points) and 6.4 min (10,203 irreducible k-points) on 32 vCPUs (AMD EPYC).", "Together these used 23 vCPU-hours."]}}